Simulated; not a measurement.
{"formula": "NiCo5Te8", "space_group": "F-43m", "property": "orbital make-up of the electronic states", "method": {"name": "r²SCAN, with Löwdin's projections of the states", "program": "our DFT code", "known_error": "In our tests on 61 crystals, our DFT code and VASP agreed within 0.05 eV on a centre and 1 point on a share nine times in ten, but another choice of orbitals often changes a share by 10 to 60% of itself, and typically moves a centre by 0.1 eV, or by 0.3 for an early metal's d and 0.7 for a metal's p."}, "notes": ["Our DFT code projects the states on free atoms' orbitals, made orthogonal by Löwdin's method, and our own script averages over energy, so counts and shares are approximate.", "A shell's centre is the mean energy of the middle 80% of its filled states, over all its element's atoms, and its marks are the means around their 10% and 90% points. Its count includes its share of the bonds, so a formally empty shell has one too.", "Energies are from the Fermi level, and states are counted down to −12 eV, or −17 for Te 5s and Te 5p. A shell may have gaps between its marks, so its centre is a mean and needn't be a level. Weight in a distant band can pull a mark far out, and the centre too.", "Densities of states are of both spins, and are converged to about 5%, except beside narrow peaks and in dips. Those at the Fermi level are averaged over about 0.1 eV, so beside a steep edge they take in its tail.", "The rest of the states lies in shells that aren't named, such as most elements' outer s, or in no orbital, as between the atoms. Most metals' empty p shells aren't projected on, so their neighbours' counts and shares take in part of that weight.", "These states are calculated without spin–orbit coupling, which would split Te 5p.", "The remaining notes are on the crystal's structure and ground state.", "r²SCAN can give a metal moments that are too large, or that the real one lacks, and can choose the wrong order.", "r²SCAN puts the magnetic metals Cr, Fe and Co too low in energy beside many of their compounds, so this crystal's energy above the hull may be too high."], "values": {"filled_shells": {"Ni 3d": {"electrons_per_atom": 9.0, "centre_eV": -1.59, "lower_mark_eV": -3.3, "upper_mark_eV": -0.6}, "Co 3d": {"electrons_per_atom": 8.0, "centre_eV": -1.79, "lower_mark_eV": -3.7, "upper_mark_eV": -0.8}, "Te 5s": {"electrons_per_atom": 1.8, "centre_eV": -11.8, "lower_mark_eV": -13.1, "upper_mark_eV": -8.6}, "Te 5p": {"electrons_per_atom": 4.3, "centre_eV": -3.66, "lower_mark_eV": -5.8, "upper_mark_eV": -1.2}}, "states_at_the_fermi_level_per_eV_per_atom": 0.38, "mean_states_per_eV_per_atom_in_ranges_from_the_fermi_level": {"−1.5 to 0 eV": 1.5, "−0.3 to 0 eV": 0.44, "0 to 0.3 eV": 0.45, "0 to 1.5 eV": 0.55}, "shares_at_the_fermi_level_percent": {"Co 3d": 45, "Te 5p": 39, "Ni 3d": 9, "Te 5s": 1, "the rest": 5}, "states_at_the_fermi_level_per_eV_per_atom_of_its_element": {"Ni 3d": 0.47, "Co 3d": 0.48, "Te 5s": 0.008, "Te 5p": 0.26}}, "structure": {"cell": {"a": 10.603}, "sites": [["Ni", "4a", 0, 0, 0], ["Co", "4c", 0.25, 0.25, 0.25], ["Co", "16e", 0.6256, 0.6256, 0.6256], ["Te", "16e", 0.385, 0.385, 0.385], ["Te", "16e", 0.8658, 0.8658, 0.8658]], "relaxed_in": "r²SCAN", "starting_structure": "a guess, made by putting other elements into another crystal's structure, and relaxing or resizing it with learned potentials"}, "ground_state": {"method": "r²SCAN", "program": "our DFT code", "energy_above_hull_meV_per_atom": 34, "magnetic_order": "ferromagnetic"}, "notes_on_the_results": {"notes": ["Within 1.5 eV of the Fermi level the density of states, per eV and atom and averaged over about 0.1 eV, is highest (3.82) at −1.25 eV. It stays above half of that from −1.58 to −1.07 eV, which reaches beyond those 1.5 eV. Within 1.5 eV of the Fermi level it is lowest (0.36) at +0.65 eV."]}, "run_times": {"this_property": ["Our DFT code, r²SCAN single point with density of states (14 atoms, 6×6×6 k-mesh, 11×11×11 k-mesh for the density of states, spin-polarised): 1.8 min on 16 vCPUs (Intel Xeon)."]}}